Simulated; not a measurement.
{"material": "Cu(001) on Ti-ended Ti₂AlC(0001) (211 MAX structure)", "family": "metal films on ceramics with which they would react", "design": {"metal": "Cu(001)", "substrate": "Ti2AlC(0001):Ti"}, "interface": "Cu(001) on Ti-ended Ti₂AlC(0001) (211 MAX structure)", "metal_structure": "fcc", "model": "A clean film on a clean face, at 0 K. It is strained to a common cell with at least six of its atoms to a layer, and never to a smaller one or a multiple of that, even where the two lattices match, so it usually meets the face at many different sites. The work of adhesion is the work to part them, or twice the metal's surface energy if that is less. The contact angle follows from it by the Young–Dupré equation.", "method": "r²SCAN+rVV10 with PAW at 450 eV, in the DFT code. The learned potential PET-MAD searched for the face's reconstruction and the film's placing, and DFT relaxed the lowest that it found, with the ceramic's lower half held and the film's outer layers rigid. There is no dipole correction. Each material's crystal and surface energy, and an insulator's band edges, were calculated once beforehand, and aren't among this design's timed runs.", "check_against_measurements": {"summary": "This method failed its check. On 45 pairs that would react, changes in the work of adhesion were 1.3 J/m² from those of liquid drops, mostly read at second hand, where 0.45 was allowed and predicting none gives 0.94. Under half of the large changes had the right sign. The drops' works were divided by 0.78, for temperature. A real drop lies on the products of its reaction, while this film lies on the unreacted crystal. The angle was not scored, and the height and any barrier are unchecked.", "properties": {}}, "warnings": ["This face's ending names its highest atoms, or an ionic crystal's highest cation, which needn't make up its whole outer plane."], "caution": "Some of these results are doubtful; see the notes after them.", "work_of_adhesion_J_per_m2": 4.04, "work_to_part_J_per_m2": 4.32, "work_to_part_before_sides_relax_J_per_m2": 4.38, "work_to_part_by_PET_MAD_J_per_m2": 3.97, "given_back_as_sides_relax_J_per_m2": {"film": 0.04, "ceramic": 0.02}, "contact_angle_degrees": 0, "metal_surface_energy_J_per_m2": 2.02, "ceramic_surface_energy_mean_of_both_faces_J_per_m2": 2.33, "first_layer_above_highest_ceramic_atom_angstrom": 2.13, "first_layer_to_nearest_ceramic_atom": {"Cu–Al": {"least_angstrom": 6.85, "mean_angstrom": 6.86, "film_atoms": 6, "film_atoms_near_the_least": 6, "near_means_within_angstrom": 0.35}, "Cu–Ti": {"least_angstrom": 2.55, "mean_angstrom": 2.58, "film_atoms": 6, "film_atoms_near_the_least": 6, "near_means_within_angstrom": 0.35}, "Cu–C": {"least_angstrom": 3.33, "mean_angstrom": 3.44, "film_atoms": 6, "film_atoms_near_the_least": 6, "near_means_within_angstrom": 0.35}}, "in_the_top_angstrom_of_a_cell_of_the_bare_face": "1 Ti", "area_angstrom2": 40.3, "film_principal_strains": [0.0488, 0.0092], "angle_as_laid_between_film_shortest_in_plane_bond_and_face_shortest_repeat_degrees": 0.0, "k_mesh": [5, 3, 1], "crystals": ["Ti₂AlC is indexed in P63/mmc, with a = 3.049 Å, c = 13.687 Å, as DFT relaxed it. It started from the Materials Project's entry mp-12990, which PET-MAD relaxed first."], "structure_relaxed_by_PET_MAD": {"cell_angstrom": [[-4.574, 2.641, 0.0], [-1.525, -7.923, 0.0], [0.0, 0.0, 29.781]], "elements": ["Al", "Al", "Al", "Al", "Al", "Ti", "Ti", "Ti", "Ti", "Ti", "C", "C", "C", "C", "C", "Ti", "Ti", "Ti", "Ti", "Ti", "Al", "Al", "Al", "Al", "Al", "Ti", "Ti", "Ti", "Ti", "Ti", "C", "C", "C", "C", "C", "Ti", "Ti", "Ti", "Ti", "Ti", "Cu", "Cu", "Cu", "Cu", "Cu", "Cu", "Cu", "Cu", "Cu", "Cu", "Cu", "Cu", "Cu", "Cu", "Cu", "Cu", "Cu", "Cu", "Cu", "Cu", "Cu", "Cu", "Cu", "Cu"], "positions_angstrom": [[-1.525, -6.162, 5.5], [-4.574, -0.88, 5.5], [-3.05, -3.521, 5.5], [-3.05, 1.76, 5.5], [-1.525, -0.88, 5.5], [-4.575, -4.402, 7.73], [-3.05, -1.761, 7.73], [-1.525, -4.402, 7.73], [-1.525, 0.88, 7.73], [-4.575, 0.88, 7.73], [-3.05, -5.282, 8.892], [-1.525, -2.641, 8.892], [-4.574, -2.641, 8.892], [-0.0, -0.0, 8.892], [-3.05, -0.0, 8.892], [-1.525, -6.162, 10.03], [-4.574, -0.88, 10.03], [-3.049, -3.521, 10.03], [-3.049, 1.76, 10.03], [-1.525, -0.88, 10.03], [-4.574, -4.399, 12.305], [-3.047, -1.759, 12.306], [-1.527, -4.402, 12.304], [-1.524, 0.878, 12.306], [-4.578, 0.883, 12.304], [-1.524, -6.171, 14.582], [-4.575, -0.884, 14.582], [-3.044, -3.522, 14.582], [-4.574, -6.164, 14.582], [-1.521, -0.885, 14.587], [-3.055, -5.296, 15.722], [-1.524, -2.654, 15.737], [-4.568, -2.634, 15.721], [0.009, 0.0, 15.737], [-3.052, -0.002, 15.72], [-4.558, -4.366, 16.873], [-3.039, -1.743, 16.894], [-1.549, -4.437, 16.872], [-1.537, 0.858, 16.894], [-4.583, 0.883, 16.868], [-5.803, 1.587, 19.039], [-7.05, -0.641, 19.038], [-8.273, -2.883, 19.05], [-7.977, 2.841, 19.065], [-4.691, -1.962, 19.05], [-6.022, -4.141, 19.038], [-3.973, 1.993, 20.744], [-5.24, -0.2, 20.745], [-6.504, -2.399, 20.767], [-6.246, 3.317, 20.81], [-7.522, 1.106, 20.81], [-8.8, -1.094, 20.767], [-5.745, 1.555, 22.5], [-7.016, -0.646, 22.5], [-8.286, -2.847, 22.5], [-8.032, 2.875, 22.5], [-4.728, -1.966, 22.5], [-5.999, -4.167, 22.5], [-3.966, 1.995, 24.281], [-5.237, -0.206, 24.281], [-6.507, -2.407, 24.281], [-6.253, 3.315, 24.281], [-7.524, 1.115, 24.281], [-8.794, -1.086, 24.281]]}, "structure_relaxed_by_DFT": {"cell_angstrom": [[-4.574, 2.641, 0.0], [-1.525, -7.923, 0.0], [0.0, 0.0, 29.781]], "elements": ["Al", "Al", "Al", "Al", "Al", "Ti", "Ti", "Ti", "Ti", "Ti", "C", "C", "C", "C", "C", "Ti", "Ti", "Ti", "Ti", "Ti", "Al", "Al", "Al", "Al", "Al", "Ti", "Ti", "Ti", "Ti", "Ti", "C", "C", "C", "C", "C", "Ti", "Ti", "Ti", "Ti", "Ti", "Cu", "Cu", "Cu", "Cu", "Cu", "Cu", "Cu", "Cu", "Cu", "Cu", "Cu", "Cu", "Cu", "Cu", "Cu", "Cu", "Cu", "Cu", "Cu", "Cu", "Cu", "Cu", "Cu", "Cu"], "positions_angstrom": [[-1.525, -6.162, 5.5], [-4.574, -0.88, 5.5], [-3.05, -3.521, 5.5], [-3.05, 1.76, 5.5], [-1.525, -0.88, 5.5], [-4.575, -4.402, 7.73], [-3.05, -1.761, 7.73], [-1.525, -4.402, 7.73], [-1.525, 0.88, 7.73], [-4.575, 0.88, 7.73], [-3.05, -5.282, 8.892], [-1.525, -2.641, 8.892], [-4.574, -2.641, 8.892], [-0.0, -0.0, 8.892], [-3.05, -0.0, 8.892], [-1.525, -6.162, 10.03], [-4.574, -0.88, 10.03], [-3.049, -3.521, 10.03], [-3.049, 1.76, 10.03], [-1.525, -0.88, 10.03], [-4.573, -4.403, 12.314], [-3.047, -1.764, 12.314], [-1.525, -4.405, 12.315], [-1.523, 0.877, 12.314], [-4.575, 0.879, 12.314], [-1.523, -6.166, 14.588], [-4.573, -0.883, 14.588], [-3.043, -3.517, 14.588], [-4.57, -6.158, 14.588], [-1.519, -0.881, 14.586], [-3.054, -5.291, 15.735], [-1.522, -2.65, 15.748], [-4.566, -2.63, 15.736], [0.011, 0.005, 15.748], [-3.049, 0.002, 15.726], [-4.557, -4.361, 16.886], [-3.033, -1.739, 16.9], [-1.55, -4.432, 16.886], [-1.534, 0.858, 16.9], [-4.582, 0.887, 16.867], [-5.806, 1.587, 19.013], [-7.06, -0.646, 19.027], [-8.271, -2.878, 19.035], [-7.985, 2.846, 19.028], [-4.695, -1.966, 19.035], [-6.021, -4.133, 19.027], [-3.976, 1.996, 20.712], [-5.243, -0.202, 20.712], [-6.509, -2.405, 20.749], [-6.253, 3.312, 20.773], [-7.524, 1.113, 20.773], [-8.802, -1.087, 20.749], [-5.748, 1.555, 22.447], [-7.019, -0.646, 22.447], [-8.29, -2.847, 22.447], [-8.036, 2.875, 22.447], [-4.732, -1.966, 22.447], [-6.003, -4.167, 22.447], [-3.97, 1.995, 24.227], [-5.24, -0.206, 24.227], [-6.511, -2.407, 24.227], [-6.257, 3.315, 24.227], [-7.527, 1.114, 24.227], [-8.798, -1.086, 24.227]]}, "work_of_adhesion_is_capped": "The calculated work to part is larger than the metal's own work of cohesion, so the work of adhesion is the latter. The work to part is the interface's, and a margin of under about 0.1 J/m² doesn't settle which would break first.", "notes_on_the_results": {"known_limit": "The work to part is the strained film's, while the metal's surface energy is the unstrained one. The contact angle, the cap on the work of adhesion and any interface energy therefore mix the two, and may be biased where the strain changes the film's area by over 5%, as it does in this cell. The size of that bias wasn't calculated. ", "warnings": ["By PET-MAD's energies of known phases, these two would react, by 0.04 eV an atom. This is their contact before any new phase has grown."]}, "run_times": ["search of a film's placings with PET-MAD (64 atoms): 49 s on 16 vCPUs (AMD EPYC).", "r²SCAN+rVV10 relaxation of a slab, 5 runs (24 to 64 atoms): 33 to 226 s each on 16 vCPUs (Intel Xeon)."]}